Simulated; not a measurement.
{"material": "amorphous Al₀.₇Ta₀.₃O₁.₈ on 4H-SiC", "family": "amorphous insulators on GaN and silicon carbide", "design": {"channel": "4H-SiC", "host": "Al", "guest": "Ta", "share": 0.3, "nitrogen": 0}, "what": "one periodic stack of amorphous Al₀.₇Ta₀.₃O₁.₈ and 4H-SiC(0001), with two interfaces", "formula": "Al28Ta12C120H24O84Si120", "method": "Quenched from the melt with the learned potential PET-MAD, and partly relaxed in r²SCAN with the channel's inner planes held. The barriers use this stack's line-up, HSE06 edges for the channel, and dielectric-dependent PBE0 edges for the vibrating glass. The channel is two mirrored halves, whose backs are capped with hydrogen and face each other across a gap.", "check_against_measurements": {"summary": "Barriers for holes were compared with 18 photoemission values from three groups, mostly of simple oxides on GaN. A change of insulator within one group's values was 0.63 eV off, against 1.03 eV for predicting no change, but among the metal oxides alone it was hardly better than predicting no change. Barriers for electrons failed the same check (1.6 eV off, no better than no change), and oxynitrides, the interface's own dipole and the other properties are unchecked.", "properties": {"barrier for holes": {"bar": "missed, with an error in a change of 0.63 eV, where 0.5 was allowed and predicting no change gives 1.03", "least_change_taken_as_resolved": "0.65 eV"}}, "failed": {"barrier for electrons": "an error in a change of 1.63 eV, against a bar of 0.50 and 1.60 for predicting no change"}}, "known_limit": "Against 12 measured cases on GaN and SiC, ten of this method's conduction edges were within about 0.8 eV, as often high as low. MgO's was about 3 eV too low, and that of an oxide of Al and Ti 1.5 eV too high. So a change in the barrier for electrons between insulators was no better than predicting none.", "caveats": ["By our own rule, a cell is partly crystallised if its cations' strongest Bragg peak is over half a perfect crystal's. Glassy ones have 0.15 to 0.4 of it, and some lie between.", "The hybrid's gaps of these glasses can miss those of real films by about 2 eV either way. Silica's is 9.9 eV against a measured 8.9 (Afanas'ev and Stesmans, 2000), and MgO's barriers on GaN are 2.3 eV for holes and 0.1 for electrons, against a measured 1.2 and 2.8 (Supardan and colleagues, 2019)."], "against_photoemission": "This very pair wasn't compared. In the check's Al₂O₃ on 4H-SiC, the insulator's conduction edge over the channel's valence edge is 0.82 eV below one group's measured value, and the barrier for holes is 0.71 eV above one group's measured value. This design may miss by another amount.", "quench_ps": 13.8, "partly_crystallised": false, "strongest_bragg_peak_of_the_cations": 0.288, "barriers_ev": {"electrons": 0.543, "holes": 2.964}, "r2scan_gap_at_one_k_point_ev": 2.147, "largest_force_left_ev_angstrom": 0.078, "structure_from_learned_potential": {"lattice_angstrom": [[9.228, 5.328, 0.0], [-9.228, 5.328, 0.0], [0.0, 0.0, 45.293]], "sites_fractional": [["Si", 0.0024, 0.5062, 0.6035], ["Si", 0.1726, 0.8374, 0.6044], ["Si", 0.9994, 0.001, 0.6061], ["Si", 0.1681, 0.3323, 0.6029], ["Si", 0.3286, 0.6629, 0.6059], ["Si", 0.3373, 0.169, 0.6059], ["Si", 0.4998, 0.5077, 0.6056], ["Si", 0.6709, 0.8414, 0.6047], ["Si", 0.5043, 0.0044, 0.6044], ["Si", 0.6748, 0.3455, 0.6079], ["Si", 0.837, 0.6724, 0.6046], ["Si", 0.8347, 0.1695, 0.6048], ["C", 0.1691, 0.6693, 0.5904], ["C", 0.3387, 0.0043, 0.5903], ["C", 0.168, 0.1651, 0.5913], ["C", 0.3325, 0.5009, 0.5904], ["C", 0.4993, 0.8328, 0.5922], ["C", 0.5041, 0.34, 0.5932], ["C", 0.6697, 0.6727, 0.5917], ["C", 0.836, 0.0049, 0.5904], ["C", 0.6703, 0.174, 0.5922], ["C", 0.8361, 0.5061, 0.5906], ["C", 0.0033, 0.8373, 0.5915], ["C", 0.0008, 0.3361, 0.5912], ["Si", 0.1674, 0.6672, 0.5492], ["Si", 0.3343, 0.0008, 0.5493], ["Si", 0.1668, 0.1656, 0.5496], ["Si", 0.3333, 0.5002, 0.5492], ["Si", 0.4994, 0.8328, 0.5499], ["Si", 0.5009, 0.3345, 0.5505], ["Si", 0.6672, 0.6676, 0.5497], ["Si", 0.8338, 0.0008, 0.5493], ["Si", 0.6672, 0.1684, 0.5499], ["Si", 0.8333, 0.5009, 0.5493], ["Si", 0.0005, 0.8342, 0.5497], ["Si", 0.9997, 0.3335, 0.5493], ["C", 0.1667, 0.5, 0.5357], ["C", 0.3333, 0.8333, 0.5357], ["C", 0.1667, 1.0, 0.5357], ["C", 0.3333, 0.3333, 0.5357], ["C", 0.5, 0.6667, 0.5357], ["C", 0.5, 0.1667, 0.5357], ["C", 0.6667, 0.5, 0.5357], ["C", 0.8333, 0.8333, 0.5357], ["C", 0.6667, 1.0, 0.5357], ["C", 0.8333, 0.3333, 0.5357], ["C", 0.0, 0.6667, 0.5357], ["C", 0.0, 0.1667, 0.5357], ["Si", 0.1667, 0.5, 0.4939], ["Si", 0.3333, 0.8333, 0.4939], ["Si", 0.1667, 1.0, 0.4939], ["Si", 0.3333, 0.3333, 0.4939], ["Si", 0.5, 0.6667, 0.4939], ["Si", 0.5, 0.1667, 0.4939], ["Si", 0.6667, 0.5, 0.4939], ["Si", 0.8333, 0.8333, 0.4939], ["Si", 0.6667, 1.0, 0.4939], ["Si", 0.8333, 0.3333, 0.4939], ["Si", 0.0, 0.6667, 0.4939], ["Si", 0.0, 0.1667, 0.4939], ["C", 0.1667, 0.6667, 0.4799], ["C", 0.3333, 0.0, 0.4799], ["C", 0.1667, 0.1667, 0.4799], ["C", 0.3333, 0.5, 0.4799], ["C", 0.5, 0.8333, 0.4799], ["C", 0.5, 0.3333, 0.4799], ["C", 0.6667, 0.6667, 0.4799], ["C", 0.8333, 0.0, 0.4799], ["C", 0.6667, 0.1667, 0.4799], ["C", 0.8333, 0.5, 0.4799], ["C", 0.0, 0.8333, 0.4799], ["C", 0.0, 0.3333, 0.4799], ["Si", 0.1667, 0.6667, 0.4383], ["Si", 0.3333, 0.0, 0.4383], ["Si", 0.1667, 0.1667, 0.4383], ["Si", 0.3333, 0.5, 0.4383], ["Si", 0.5, 0.8333, 0.4383], ["Si", 0.5, 0.3333, 0.4383], ["Si", 0.6667, 0.6667, 0.4383], ["Si", 0.8333, 0.0, 0.4383], ["Si", 0.6667, 0.1667, 0.4383], ["Si", 0.8333, 0.5, 0.4383], ["Si", 0.0, 0.8333, 0.4383], ["Si", 0.0, 0.3333, 0.4383], ["C", 1.0, 0.5, 0.4245], ["C", 0.1667, 0.8333, 0.4245], ["C", 0.0, 0.0, 0.4245], ["C", 0.1667, 0.3333, 0.4245], ["C", 0.3333, 0.6667, 0.4245], ["C", 0.3333, 0.1667, 0.4245], ["C", 0.5, 0.5, 0.4245], ["C", 0.6667, 0.8333, 0.4245], ["C", 0.5, 1.0, 0.4245], ["C", 0.6667, 0.3333, 0.4245], ["C", 0.8333, 0.6667, 0.4245], ["C", 0.8333, 0.1667, 0.4245], ["Si", 1.0, 0.5, 0.3827], ["Si", 0.1667, 0.8333, 0.3827], ["Si", 0.0, 0.0, 0.3827], ["Si", 0.1667, 0.3333, 0.3827], ["Si", 0.3333, 0.6667, 0.3827], ["Si", 0.3333, 0.1667, 0.3827], ["Si", 0.5, 0.5, 0.3827], ["Si", 0.6667, 0.8333, 0.3827], ["Si", 0.5, 1.0, 0.3827], ["Si", 0.6667, 0.3333, 0.3827], ["Si", 0.8333, 0.6667, 0.3827], ["Si", 0.8333, 0.1667, 0.3827], ["C", 0.1667, 0.6667, 0.3688], ["C", 0.3333, 0.0, 0.3688], ["C", 0.1667, 0.1667, 0.3688], ["C", 0.3333, 0.5, 0.3688], ["C", 0.5, 0.8333, 0.3688], ["C", 0.5, 0.3333, 0.3688], ["C", 0.6667, 0.6667, 0.3688], ["C", 0.8333, 0.0, 0.3688], ["C", 0.6667, 0.1667, 0.3688], ["C", 0.8333, 0.5, 0.3688], ["C", 0.0, 0.8333, 0.3688], ["C", 0.0, 0.3333, 0.3688], ["H", 0.1667, 0.6667, 0.3451], ["H", 0.3333, 0.0, 0.3451], ["H", 0.1667, 0.1667, 0.3451], ["H", 0.3333, 0.5, 0.3451], ["H", 0.5, 0.8333, 0.3451], ["H", 0.5, 0.3333, 0.3451], ["H", 0.6667, 0.6667, 0.3451], ["H", 0.8333, 0.0, 0.3451], ["H", 0.6667, 0.1667, 0.3451], ["H", 0.8333, 0.5, 0.3451], ["H", 0.0, 0.8333, 0.3451], ["H", 0.0, 0.3333, 0.3451], ["Si", 0.0014, 0.5041, 0.0008], ["Si", 0.1661, 0.8392, 0.0006], ["Si", 0.9981, 0.0035, 0.0006], ["Si", 0.1624, 0.3378, 0.9987], ["Si", 0.3345, 0.6704, 0.9997], ["Si", 0.3302, 0.1702, 0.9996], ["Si", 0.4985, 0.5009, 0.999], ["Si", 0.665, 0.8316, 0.0009], ["Si", 0.4951, 0.9999, 0.0], ["Si", 0.6616, 0.3336, 0.9987], ["Si", 0.8342, 0.6646, 0.9993], ["Si", 0.8323, 0.1664, 0.9989], ["C", 0.1684, 0.6725, 0.0141], ["C", 0.3313, 0.004, 0.014], ["C", 0.1647, 0.1715, 0.0133], ["C", 0.3312, 0.5018, 0.0128], ["C", 0.4985, 0.835, 0.014], ["C", 0.4967, 0.3343, 0.0141], ["C", 0.6665, 0.6648, 0.0136], ["C", 0.8316, 0.0006, 0.0141], ["C", 0.6646, 0.1666, 0.0123], ["C", 0.8317, 0.4977, 0.0138], ["C", 0.9989, 0.8364, 0.0137], ["C", 0.998, 0.3352, 0.0138], ["Si", 0.1672, 0.6679, 0.0556], ["Si", 0.3331, 0.0009, 0.0556], ["Si", 0.1667, 0.1682, 0.0553], ["Si", 0.3328, 0.4999, 0.0551], ["Si", 0.4995, 0.8336, 0.0556], ["Si", 0.4995, 0.3336, 0.0553], ["Si", 0.6667, 0.6657, 0.0553], ["Si", 0.8332, 0.0002, 0.0555], ["Si", 0.6665, 0.1668, 0.0548], ["Si", 0.8326, 0.4991, 0.0553], ["Si", 0.9997, 0.8338, 0.0555], ["Si", 0.9996, 0.3335, 0.0554], ["C", 0.1667, 0.5, 0.0694], ["C", 0.3333, 0.8333, 0.0694], ["C", 0.1667, 1.0, 0.0694], ["C", 0.3333, 0.3333, 0.0694], ["C", 0.5, 0.6667, 0.0694], ["C", 0.5, 0.1667, 0.0694], ["C", 0.6667, 0.5, 0.0694], ["C", 0.8333, 0.8333, 0.0694], ["C", 0.6667, 1.0, 0.0694], ["C", 0.8333, 0.3333, 0.0694], ["C", 0.0, 0.6667, 0.0694], ["C", 0.0, 0.1667, 0.0694], ["Si", 0.1667, 0.5, 0.1112], ["Si", 0.3333, 0.8333, 0.1112], ["Si", 0.1667, 1.0, 0.1112], ["Si", 0.3333, 0.3333, 0.1112], ["Si", 0.5, 0.6667, 0.1112], ["Si", 0.5, 0.1667, 0.1112], ["Si", 0.6667, 0.5, 0.1112], ["Si", 0.8333, 0.8333, 0.1112], ["Si", 0.6667, 1.0, 0.1112], ["Si", 0.8333, 0.3333, 0.1112], ["Si", 0.0, 0.6667, 0.1112], ["Si", 0.0, 0.1667, 0.1112], ["C", 0.1667, 0.6667, 0.1251], ["C", 0.3333, 0.0, 0.1251], ["C", 0.1667, 0.1667, 0.1251], ["C", 0.3333, 0.5, 0.1251], ["C", 0.5, 0.8333, 0.1251], ["C", 0.5, 0.3333, 0.1251], ["C", 0.6667, 0.6667, 0.1251], ["C", 0.8333, 0.0, 0.1251], ["C", 0.6667, 0.1667, 0.1251], ["C", 0.8333, 0.5, 0.1251], ["C", 0.0, 0.8333, 0.1251], ["C", 0.0, 0.3333, 0.1251], ["Si", 0.1667, 0.6667, 0.1668], ["Si", 0.3333, 0.0, 0.1668], ["Si", 0.1667, 0.1667, 0.1668], ["Si", 0.3333, 0.5, 0.1668], ["Si", 0.5, 0.8333, 0.1668], ["Si", 0.5, 0.3333, 0.1668], ["Si", 0.6667, 0.6667, 0.1668], ["Si", 0.8333, 0.0, 0.1668], ["Si", 0.6667, 0.1667, 0.1668], ["Si", 0.8333, 0.5, 0.1668], ["Si", 0.0, 0.8333, 0.1668], ["Si", 0.0, 0.3333, 0.1668], ["C", 1.0, 0.5, 0.1806], ["C", 0.1667, 0.8333, 0.1806], ["C", 0.0, 0.0, 0.1806], ["C", 0.1667, 0.3333, 0.1806], ["C", 0.3333, 0.6667, 0.1806], ["C", 0.3333, 0.1667, 0.1806], ["C", 0.5, 0.5, 0.1806], ["C", 0.6667, 0.8333, 0.1806], ["C", 0.5, 1.0, 0.1806], ["C", 0.6667, 0.3333, 0.1806], ["C", 0.8333, 0.6667, 0.1806], ["C", 0.8333, 0.1667, 0.1806], ["Si", 1.0, 0.5, 0.2224], ["Si", 0.1667, 0.8333, 0.2224], ["Si", 0.0, 0.0, 0.2224], ["Si", 0.1667, 0.3333, 0.2224], ["Si", 0.3333, 0.6667, 0.2224], ["Si", 0.3333, 0.1667, 0.2224], ["Si", 0.5, 0.5, 0.2224], ["Si", 0.6667, 0.8333, 0.2224], ["Si", 0.5, 1.0, 0.2224], ["Si", 0.6667, 0.3333, 0.2224], ["Si", 0.8333, 0.6667, 0.2224], ["Si", 0.8333, 0.1667, 0.2224], ["C", 0.1667, 0.6667, 0.2363], ["C", 0.3333, 0.0, 0.2363], ["C", 0.1667, 0.1667, 0.2363], ["C", 0.3333, 0.5, 0.2363], ["C", 0.5, 0.8333, 0.2363], ["C", 0.5, 0.3333, 0.2363], ["C", 0.6667, 0.6667, 0.2363], ["C", 0.8333, 0.0, 0.2363], ["C", 0.6667, 0.1667, 0.2363], ["C", 0.8333, 0.5, 0.2363], ["C", 0.0, 0.8333, 0.2363], ["C", 0.0, 0.3333, 0.2363], ["H", 0.1667, 0.6667, 0.2599], ["H", 0.3333, 0.0, 0.2599], ["H", 0.1667, 0.1667, 0.2599], ["H", 0.3333, 0.5, 0.2599], ["H", 0.5, 0.8333, 0.2599], ["H", 0.5, 0.3333, 0.2599], ["H", 0.6667, 0.6667, 0.2599], ["H", 0.8333, 0.0, 0.2599], ["H", 0.6667, 0.1667, 0.2599], ["H", 0.8333, 0.5, 0.2599], ["H", 0.0, 0.8333, 0.2599], ["H", 0.0, 0.3333, 0.2599], ["O", 0.5273, 0.3885, 0.8491], ["O", 0.1355, 0.1863, 0.6986], ["O", 0.536, 0.8529, 0.6863], ["Al", 0.1602, 0.4484, 0.8654], ["O", 0.2886, 0.9058, 0.8345], ["Al", 0.2313, 0.6415, 0.7537], ["O", 0.9906, 0.812, 0.92], ["O", 0.7088, 0.3808, 0.643], ["O", 0.0254, 0.6357, 0.6873], ["O", 0.042, 0.2556, 0.8519], ["Al", 0.6637, 0.0106, 0.666], ["O", 0.8926, 0.3598, 0.8062], ["O", 0.0114, 0.0253, 0.964], ["O", 0.4896, 0.4873, 0.9628], ["O", 0.6614, 0.6981, 0.6836], ["Al", 0.3216, 0.2981, 0.7128], ["O", 0.0359, 0.5311, 0.7478], ["O", 0.1529, 0.3122, 0.6388], ["O", 0.3316, 0.6666, 0.9629], ["O", 0.6031, 0.8797, 0.85], ["O", 0.2864, 0.6493, 0.6953], ["O", 0.9009, 0.9622, 0.8639], ["O", 0.3426, 0.9694, 0.6922], ["Al", 0.2234, 0.7266, 0.8233], ["O", 0.8483, 0.164, 0.9634], ["O", 0.6475, 0.2646, 0.9034], ["O", 0.6852, 0.8618, 0.6411], ["Ta", 0.8441, 0.768, 0.8884], ["Al", 0.3787, 0.8382, 0.7024], ["Ta", 0.4586, 0.7815, 0.876], ["Al", 0.774, 0.8928, 0.8341], ["Ta", 0.014, 0.2168, 0.6685], ["O", 0.3402, 0.1528, 0.6414], ["Ta", 0.2207, 0.9433, 0.8694], ["O", 0.7612, 0.4, 0.8598], ["Al", 0.9914, 0.175, 0.9424], ["O", 0.008, 0.4708, 0.8623], ["O", 0.4559, 0.3576, 0.9096], ["Al", 0.7953, 0.0336, 0.774], ["Ta", 0.9235, 0.7347, 0.792], ["O", 0.3028, 0.2826, 0.7532], ["O", 0.1414, 0.0162, 0.7399], ["O", 0.2633, 0.9959, 0.9151], ["O", 0.7121, 0.7095, 0.8507], ["O", 0.7799, 0.5494, 0.8113], ["Al", 0.1751, 0.5288, 0.9428], ["Al", 0.6015, 0.7719, 0.9312], ["Al", 0.6311, 0.5528, 0.8284], ["Al", 0.8213, 0.8224, 0.6627], ["O", 0.6691, 0.1518, 0.6902], ["Al", 0.3391, 0.0003, 0.6561], ["O", 0.3164, 0.5397, 0.7532], ["O", 0.8414, 0.6792, 0.6419], ["O", 0.0386, 0.6546, 0.8149], ["Al", 0.3389, 0.2895, 0.8441], ["O", 0.3269, 0.1757, 0.9628], ["O", 0.778, 0.479, 0.6997], ["Al", 0.9773, 0.25, 0.8134], ["O", 0.6147, 0.975, 0.7729], ["O", 0.4642, 0.2597, 0.7113], ["O", 0.2886, 0.6507, 0.8523], ["Al", 0.6115, 0.3908, 0.884], ["O", 0.4945, 0.535, 0.8034], ["O", 0.8556, 0.6584, 0.9646], ["Al", 0.4873, 0.3312, 0.9476], ["O", 0.2482, 0.1243, 0.8619], ["O", 0.656, 0.8198, 0.966], ["O", 0.0029, 0.5216, 0.6396], ["Al", 0.1417, 0.5779, 0.6697], ["Al", 0.9032, 0.3615, 0.7666], ["Al", 0.8605, 0.5361, 0.6614], ["O", 0.8474, 0.9449, 0.748], ["O", 0.1432, 0.345, 0.9611], ["Al", 0.4355, 0.9097, 0.7722], ["O", 0.5102, 0.0087, 0.641], ["Ta", 0.8452, 0.352, 0.8943], ["O", 0.0387, 0.3846, 0.6833], ["O", 0.9155, 0.5068, 0.9175], ["O", 0.7249, 0.5747, 0.8961], ["Ta", 0.3402, 0.8779, 0.9323], ["O", 0.9115, 0.69, 0.7521], ["O", 0.4648, 0.984, 0.9641], ["O", 0.5098, 0.8628, 0.9182], ["O", 0.8481, 0.0583, 0.8125], ["O", 0.3078, 0.6395, 0.6421], ["O", 0.2906, 0.2366, 0.8066], ["O", 0.3933, 0.0517, 0.7752], ["O", 0.4894, 0.5337, 0.6404], ["Ta", 0.2439, 0.0861, 0.7757], ["O", 0.029, 0.5275, 0.9648], ["Ta", 0.6477, 0.2842, 0.7116], ["O", 0.2044, 0.4609, 0.9076], ["Al", 0.3678, 0.4546, 0.9005], ["O", 0.9753, 0.9903, 0.6421], ["O", 0.3038, 0.7376, 0.7896], ["Al", 0.1142, 0.9908, 0.9364], ["O", 0.3109, 0.4164, 0.863], ["O", 0.0781, 0.1172, 0.9139], ["O", 0.1646, 0.8495, 0.9632], ["O", 0.9361, 0.8406, 0.6943], ["O", 0.1942, 0.8451, 0.6397], ["Al", 0.8953, 0.4858, 0.8321], ["Al", 0.9446, 0.6002, 0.7222], ["O", 0.3691, 0.8962, 0.8853], ["Ta", 0.9762, 0.9937, 0.7177], ["O", 0.3397, 0.8184, 0.7399], ["Al", 0.993, 0.6633, 0.9417], ["O", 0.8579, 0.0444, 0.6891], ["O", 0.6369, 0.3298, 0.9633], ["O", 0.8332, 0.1599, 0.6419], ["O", 0.7605, 0.8507, 0.9111], ["O", 0.1636, 0.4006, 0.8048], ["O", 0.8022, 0.8051, 0.8008], ["O", 0.0965, 0.9258, 0.7957], ["O", 0.9122, 0.2154, 0.9054], ["O", 0.491, 0.6439, 0.9004], ["Al", 0.9874, 0.1295, 0.8814], ["O", 0.7395, 0.3151, 0.748], ["Ta", 0.3221, 0.4269, 0.7831], ["Ta", 0.4707, 0.6341, 0.6746], ["O", 0.0293, 0.8055, 0.8649], ["O", 0.3853, 0.4669, 0.6971], ["O", 0.1818, 0.6921, 0.9236], ["O", 0.9379, 0.2182, 0.7679]]}, "structure_after_r2scan": {"lattice_angstrom": [[9.228, 5.328, 0.0], [-9.228, 5.328, 0.0], [0.0, 0.0, 45.293]], "sites_fractional": [["Si", 0.0016, 0.502, 0.6036], ["Si", 0.1709, 0.8336, 0.6045], ["Si", 0.9994, 0.9977, 0.6057], ["Si", 0.1673, 0.3282, 0.6031], ["Si", 0.3271, 0.6587, 0.6061], ["Si", 0.3365, 0.1653, 0.6062], ["Si", 0.499, 0.5035, 0.6054], ["Si", 0.6701, 0.8372, 0.6045], ["Si", 0.5027, 0.0004, 0.6041], ["Si", 0.6737, 0.3411, 0.6079], ["Si", 0.8361, 0.6687, 0.6048], ["Si", 0.8338, 0.1652, 0.6049], ["C", 0.1679, 0.6659, 0.5906], ["C", 0.3373, 0.001, 0.5904], ["C", 0.1681, 0.1625, 0.5913], ["C", 0.3317, 0.4974, 0.5907], ["C", 0.4984, 0.8295, 0.5923], ["C", 0.5031, 0.3362, 0.5934], ["C", 0.6689, 0.6689, 0.5918], ["C", 0.8354, 0.0015, 0.5904], ["C", 0.6694, 0.1703, 0.5924], ["C", 0.8355, 0.5027, 0.5909], ["C", 0.0022, 0.8338, 0.5915], ["C", 0.0002, 0.3327, 0.5915], ["Si", 0.1672, 0.6666, 0.5493], ["Si", 0.3341, 0.0003, 0.5493], ["Si", 0.1669, 0.1651, 0.5496], ["Si", 0.3329, 0.4995, 0.5493], ["Si", 0.499, 0.832, 0.5499], ["Si", 0.5007, 0.3337, 0.5505], ["Si", 0.6672, 0.6671, 0.5497], ["Si", 0.8338, 0.0003, 0.5492], ["Si", 0.6672, 0.1679, 0.55], ["Si", 0.8333, 0.5005, 0.5495], ["Si", 0.0003, 0.8335, 0.5497], ["Si", 0.9996, 0.3329, 0.5494], ["C", 0.1667, 0.5, 0.5357], ["C", 0.3333, 0.8333, 0.5357], ["C", 0.1667, 1.0, 0.5357], ["C", 0.3333, 0.3333, 0.5357], ["C", 0.5, 0.6667, 0.5357], ["C", 0.5, 0.1667, 0.5357], ["C", 0.6667, 0.5, 0.5357], ["C", 0.8333, 0.8333, 0.5357], ["C", 0.6667, 1.0, 0.5357], ["C", 0.8333, 0.3333, 0.5357], ["C", 0.0, 0.6667, 0.5357], ["C", 0.0, 0.1667, 0.5357], ["Si", 0.1667, 0.5, 0.4939], ["Si", 0.3333, 0.8333, 0.4939], ["Si", 0.1667, 1.0, 0.4939], ["Si", 0.3333, 0.3333, 0.4939], ["Si", 0.5, 0.6667, 0.4939], ["Si", 0.5, 0.1667, 0.4939], ["Si", 0.6667, 0.5, 0.4939], ["Si", 0.8333, 0.8333, 0.4939], ["Si", 0.6667, 1.0, 0.4939], ["Si", 0.8333, 0.3333, 0.4939], ["Si", 0.0, 0.6667, 0.4939], ["Si", 0.0, 0.1667, 0.4939], ["C", 0.1667, 0.6667, 0.4799], ["C", 0.3333, 0.0, 0.4799], ["C", 0.1667, 0.1667, 0.4799], ["C", 0.3333, 0.5, 0.4799], ["C", 0.5, 0.8333, 0.4799], ["C", 0.5, 0.3333, 0.4799], ["C", 0.6667, 0.6667, 0.4799], ["C", 0.8333, 0.0, 0.4799], ["C", 0.6667, 0.1667, 0.4799], ["C", 0.8333, 0.5, 0.4799], ["C", 0.0, 0.8333, 0.4799], ["C", 0.0, 0.3333, 0.4799], ["Si", 0.1667, 0.6667, 0.4383], ["Si", 0.3333, 0.0, 0.4383], ["Si", 0.1667, 0.1667, 0.4383], ["Si", 0.3333, 0.5, 0.4383], ["Si", 0.5, 0.8333, 0.4383], ["Si", 0.5, 0.3333, 0.4383], ["Si", 0.6667, 0.6667, 0.4383], ["Si", 0.8333, 0.0, 0.4383], ["Si", 0.6667, 0.1667, 0.4383], ["Si", 0.8333, 0.5, 0.4383], ["Si", 0.0, 0.8333, 0.4383], ["Si", 0.0, 0.3333, 0.4383], ["C", 1.0, 0.5, 0.4245], ["C", 0.1667, 0.8333, 0.4245], ["C", 0.0, 0.0, 0.4245], ["C", 0.1667, 0.3333, 0.4245], ["C", 0.3333, 0.6667, 0.4245], ["C", 0.3333, 0.1667, 0.4245], ["C", 0.5, 0.5, 0.4245], ["C", 0.6667, 0.8333, 0.4245], ["C", 0.5, 1.0, 0.4245], ["C", 0.6667, 0.3333, 0.4245], ["C", 0.8333, 0.6667, 0.4245], ["C", 0.8333, 0.1667, 0.4245], ["Si", 1.0, 0.5, 0.3827], ["Si", 0.1667, 0.8333, 0.3827], ["Si", 0.0, 0.0, 0.3827], ["Si", 0.1667, 0.3333, 0.3827], ["Si", 0.3333, 0.6667, 0.3827], ["Si", 0.3333, 0.1667, 0.3827], ["Si", 0.5, 0.5, 0.3827], ["Si", 0.6667, 0.8333, 0.3827], ["Si", 0.5, 1.0, 0.3827], ["Si", 0.6667, 0.3333, 0.3827], ["Si", 0.8333, 0.6667, 0.3827], ["Si", 0.8333, 0.1667, 0.3827], ["C", 0.1667, 0.6667, 0.3688], ["C", 0.3333, 0.0, 0.3688], ["C", 0.1667, 0.1667, 0.3688], ["C", 0.3333, 0.5, 0.3688], ["C", 0.5, 0.8333, 0.3688], ["C", 0.5, 0.3333, 0.3688], ["C", 0.6667, 0.6667, 0.3688], ["C", 0.8333, 0.0, 0.3688], ["C", 0.6667, 0.1667, 0.3688], ["C", 0.8333, 0.5, 0.3688], ["C", 0.0, 0.8333, 0.3688], ["C", 0.0, 0.3333, 0.3688], ["H", 0.1667, 0.6667, 0.3451], ["H", 0.3333, 0.0, 0.3451], ["H", 0.1667, 0.1667, 0.3451], ["H", 0.3333, 0.5, 0.3451], ["H", 0.5, 0.8333, 0.3451], ["H", 0.5, 0.3333, 0.3451], ["H", 0.6667, 0.6667, 0.3451], ["H", 0.8333, 0.0, 0.3451], ["H", 0.6667, 0.1667, 0.3451], ["H", 0.8333, 0.5, 0.3451], ["H", 0.0, 0.8333, 0.3451], ["H", 0.0, 0.3333, 0.3451], ["Si", 0.9997, 0.5004, 0.0016], ["Si", 0.1646, 0.8361, 0.0008], ["Si", 0.9973, 0.9997, 0.0009], ["Si", 0.1611, 0.3338, 0.9991], ["Si", 0.3321, 0.6677, 0.0001], ["Si", 0.3302, 0.1683, 0.9999], ["Si", 0.4993, 0.5014, 0.9988], ["Si", 0.6642, 0.8299, 0.0008], ["Si", 0.4942, 0.9971, 0.9998], ["Si", 0.6618, 0.3319, 0.9988], ["Si", 0.8338, 0.6621, 0.9995], ["Si", 0.8323, 0.164, 0.9991], ["C", 0.1668, 0.6699, 0.0142], ["C", 0.331, 0.0019, 0.0139], ["C", 0.1639, 0.1686, 0.0134], ["C", 0.3308, 0.4996, 0.0125], ["C", 0.4976, 0.8329, 0.0139], ["C", 0.4969, 0.3342, 0.0138], ["C", 0.6665, 0.6639, 0.0135], ["C", 0.8308, 0.9979, 0.0141], ["C", 0.6641, 0.1645, 0.012], ["C", 0.8308, 0.4955, 0.014], ["C", 0.9979, 0.8334, 0.0139], ["C", 0.9975, 0.3327, 0.0141], ["Si", 0.1671, 0.6677, 0.0558], ["Si", 0.333, 0.0005, 0.0556], ["Si", 0.1664, 0.1676, 0.0554], ["Si", 0.3328, 0.4995, 0.0551], ["Si", 0.4993, 0.8332, 0.0555], ["Si", 0.4995, 0.3337, 0.0553], ["Si", 0.6667, 0.6655, 0.0552], ["Si", 0.8328, 0.9995, 0.0555], ["Si", 0.6663, 0.1663, 0.0547], ["Si", 0.8323, 0.4985, 0.0555], ["Si", 0.9994, 0.8332, 0.0556], ["Si", 0.9994, 0.3329, 0.0556], ["C", 0.1667, 0.5, 0.0694], ["C", 0.3333, 0.8333, 0.0694], ["C", 0.1667, 1.0, 0.0694], ["C", 0.3333, 0.3333, 0.0694], ["C", 0.5, 0.6667, 0.0694], ["C", 0.5, 0.1667, 0.0694], ["C", 0.6667, 0.5, 0.0694], ["C", 0.8333, 0.8333, 0.0694], ["C", 0.6667, 1.0, 0.0694], ["C", 0.8333, 0.3333, 0.0694], ["C", 0.0, 0.6667, 0.0694], ["C", 0.0, 0.1667, 0.0694], ["Si", 0.1667, 0.5, 0.1112], ["Si", 0.3333, 0.8333, 0.1112], ["Si", 0.1667, 1.0, 0.1112], ["Si", 0.3333, 0.3333, 0.1112], ["Si", 0.5, 0.6667, 0.1112], ["Si", 0.5, 0.1667, 0.1112], ["Si", 0.6667, 0.5, 0.1112], ["Si", 0.8333, 0.8333, 0.1112], ["Si", 0.6667, 1.0, 0.1112], ["Si", 0.8333, 0.3333, 0.1112], ["Si", 0.0, 0.6667, 0.1112], ["Si", 0.0, 0.1667, 0.1112], ["C", 0.1667, 0.6667, 0.1251], ["C", 0.3333, 0.0, 0.1251], ["C", 0.1667, 0.1667, 0.1251], ["C", 0.3333, 0.5, 0.1251], ["C", 0.5, 0.8333, 0.1251], ["C", 0.5, 0.3333, 0.1251], ["C", 0.6667, 0.6667, 0.1251], ["C", 0.8333, 0.0, 0.1251], ["C", 0.6667, 0.1667, 0.1251], ["C", 0.8333, 0.5, 0.1251], ["C", 0.0, 0.8333, 0.1251], ["C", 0.0, 0.3333, 0.1251], ["Si", 0.1667, 0.6667, 0.1668], ["Si", 0.3333, 0.0, 0.1668], ["Si", 0.1667, 0.1667, 0.1668], ["Si", 0.3333, 0.5, 0.1668], ["Si", 0.5, 0.8333, 0.1668], ["Si", 0.5, 0.3333, 0.1668], ["Si", 0.6667, 0.6667, 0.1668], ["Si", 0.8333, 0.0, 0.1668], ["Si", 0.6667, 0.1667, 0.1668], ["Si", 0.8333, 0.5, 0.1668], ["Si", 0.0, 0.8333, 0.1668], ["Si", 0.0, 0.3333, 0.1668], ["C", 1.0, 0.5, 0.1806], ["C", 0.1667, 0.8333, 0.1806], ["C", 0.0, 0.0, 0.1806], ["C", 0.1667, 0.3333, 0.1806], ["C", 0.3333, 0.6667, 0.1806], ["C", 0.3333, 0.1667, 0.1806], ["C", 0.5, 0.5, 0.1806], ["C", 0.6667, 0.8333, 0.1806], ["C", 0.5, 1.0, 0.1806], ["C", 0.6667, 0.3333, 0.1806], ["C", 0.8333, 0.6667, 0.1806], ["C", 0.8333, 0.1667, 0.1806], ["Si", 1.0, 0.5, 0.2224], ["Si", 0.1667, 0.8333, 0.2224], ["Si", 0.0, 0.0, 0.2224], ["Si", 0.1667, 0.3333, 0.2224], ["Si", 0.3333, 0.6667, 0.2224], ["Si", 0.3333, 0.1667, 0.2224], ["Si", 0.5, 0.5, 0.2224], ["Si", 0.6667, 0.8333, 0.2224], ["Si", 0.5, 1.0, 0.2224], ["Si", 0.6667, 0.3333, 0.2224], ["Si", 0.8333, 0.6667, 0.2224], ["Si", 0.8333, 0.1667, 0.2224], ["C", 0.1667, 0.6667, 0.2363], ["C", 0.3333, 0.0, 0.2363], ["C", 0.1667, 0.1667, 0.2363], ["C", 0.3333, 0.5, 0.2363], ["C", 0.5, 0.8333, 0.2363], ["C", 0.5, 0.3333, 0.2363], ["C", 0.6667, 0.6667, 0.2363], ["C", 0.8333, 0.0, 0.2363], ["C", 0.6667, 0.1667, 0.2363], ["C", 0.8333, 0.5, 0.2363], ["C", 0.0, 0.8333, 0.2363], ["C", 0.0, 0.3333, 0.2363], ["H", 0.1667, 0.6667, 0.2599], ["H", 0.3333, 0.0, 0.2599], ["H", 0.1667, 0.1667, 0.2599], ["H", 0.3333, 0.5, 0.2599], ["H", 0.5, 0.8333, 0.2599], ["H", 0.5, 0.3333, 0.2599], ["H", 0.6667, 0.6667, 0.2599], ["H", 0.8333, 0.0, 0.2599], ["H", 0.6667, 0.1667, 0.2599], ["H", 0.8333, 0.5, 0.2599], ["H", 0.0, 0.8333, 0.2599], ["H", 0.0, 0.3333, 0.2599], ["O", 0.517, 0.366, 0.8495], ["O", 0.1365, 0.1694, 0.6986], ["O", 0.5272, 0.8378, 0.6854], ["Al", 0.1489, 0.4244, 0.8656], ["O", 0.2836, 0.8797, 0.8359], ["Al", 0.2278, 0.6199, 0.7527], ["O", 0.9838, 0.7941, 0.9197], ["O", 0.7069, 0.3731, 0.6433], ["O", 0.026, 0.6208, 0.6879], ["O", 0.0259, 0.2314, 0.8523], ["Al", 0.6522, 0.9947, 0.6643], ["O", 0.8872, 0.3393, 0.8063], ["O", 0.0107, 0.016, 0.9642], ["O", 0.4961, 0.4946, 0.9617], ["O", 0.6598, 0.6913, 0.6844], ["Al", 0.3209, 0.2819, 0.7129], ["O", 0.0314, 0.51, 0.7478], ["O", 0.1505, 0.3041, 0.6392], ["O", 0.3239, 0.662, 0.963], ["O", 0.5948, 0.857, 0.8505], ["O", 0.2804, 0.6282, 0.6962], ["O", 0.8893, 0.9381, 0.8651], ["O", 0.3401, 0.9559, 0.6921], ["Al", 0.2184, 0.7038, 0.8232], ["O", 0.851, 0.1601, 0.9638], ["O", 0.6395, 0.2425, 0.9035], ["O", 0.684, 0.856, 0.6412], ["Ta", 0.8342, 0.744, 0.8888], ["Al", 0.3697, 0.8197, 0.7018], ["Ta", 0.4501, 0.7573, 0.8766], ["Al", 0.7655, 0.8687, 0.8347], ["Ta", 0.0103, 0.1977, 0.6681], ["O", 0.3385, 0.1466, 0.6418], ["Ta", 0.2115, 0.9174, 0.8703], ["O", 0.7518, 0.3762, 0.8598], ["Al", 0.9901, 0.1628, 0.9428], ["O", 0.9997, 0.4514, 0.8628], ["O", 0.4497, 0.34, 0.91], ["Al", 0.7942, 0.0092, 0.7741], ["Ta", 0.9195, 0.713, 0.7922], ["O", 0.297, 0.2596, 0.7531], ["O", 0.1495, 0.9933, 0.7389], ["O", 0.2567, 0.9761, 0.9152], ["O", 0.7022, 0.6851, 0.8507], ["O", 0.7734, 0.5276, 0.8117], ["Al", 0.1669, 0.5157, 0.9429], ["Al", 0.5862, 0.7349, 0.9332], ["Al", 0.6229, 0.5288, 0.8284], ["Al", 0.8211, 0.8204, 0.6637], ["O", 0.6719, 0.1358, 0.69], ["Al", 0.3356, 0.9925, 0.6561], ["O", 0.3078, 0.5143, 0.7534], ["O", 0.8396, 0.6737, 0.6422], ["O", 0.033, 0.6321, 0.8149], ["Al", 0.3288, 0.2625, 0.8442], ["O", 0.3301, 0.1772, 0.9634], ["O", 0.7772, 0.4652, 0.6995], ["Al", 0.9683, 0.2259, 0.8135], ["O", 0.6124, 0.9434, 0.772], ["O", 0.4644, 0.2444, 0.7116], ["O", 0.2805, 0.6257, 0.8526], ["Al", 0.6023, 0.3671, 0.8841], ["O", 0.4873, 0.5109, 0.8033], ["O", 0.8535, 0.6516, 0.9647], ["Al", 0.4883, 0.3297, 0.9482], ["O", 0.2375, 0.0968, 0.8616], ["O", 0.6529, 0.8171, 0.9658], ["O", 0.0002, 0.5117, 0.64], ["Al", 0.1364, 0.5572, 0.67], ["Al", 0.8983, 0.3401, 0.7667], ["Al", 0.8592, 0.529, 0.6612], ["O", 0.8597, 0.9308, 0.7484], ["O", 0.1425, 0.3382, 0.9613], ["Al", 0.4342, 0.8851, 0.7721], ["O", 0.5067, 0.0017, 0.641], ["Ta", 0.8374, 0.3309, 0.8945], ["O", 0.0331, 0.3644, 0.6838], ["O", 0.9067, 0.4842, 0.9182], ["O", 0.7184, 0.5502, 0.8961], ["Ta", 0.336, 0.8587, 0.9332], ["O", 0.9066, 0.6685, 0.7523], ["O", 0.4625, 0.9763, 0.9637], ["O", 0.4966, 0.8295, 0.9192], ["O", 0.8403, 0.0341, 0.8129], ["O", 0.3042, 0.6301, 0.6425], ["O", 0.2865, 0.212, 0.8065], ["O", 0.3949, 0.0285, 0.7763], ["O", 0.4897, 0.5263, 0.6407], ["Ta", 0.2454, 0.0632, 0.7754], ["O", 0.0243, 0.5182, 0.9654], ["Ta", 0.6478, 0.2689, 0.7106], ["O", 0.1941, 0.4428, 0.9077], ["Al", 0.353, 0.4277, 0.9005], ["O", 0.9781, 0.9886, 0.6421], ["O", 0.2991, 0.7147, 0.7894], ["Al", 0.1073, 0.9709, 0.9366], ["O", 0.2942, 0.3841, 0.8635], ["O", 0.0727, 0.0999, 0.914], ["O", 0.161, 0.8423, 0.9634], ["O", 0.9369, 0.8191, 0.6941], ["O", 0.1905, 0.8402, 0.6397], ["Al", 0.8872, 0.4639, 0.8323], ["Al", 0.9411, 0.5811, 0.7223], ["O", 0.3652, 0.876, 0.8866], ["Ta", 0.9837, 0.9742, 0.7173], ["O", 0.337, 0.7986, 0.7397], ["Al", 0.9851, 0.6449, 0.9418], ["O", 0.8601, 0.0175, 0.6886], ["O", 0.6386, 0.3299, 0.9634], ["O", 0.8309, 0.1496, 0.6422], ["O", 0.7432, 0.8163, 0.9119], ["O", 0.1568, 0.3733, 0.8057], ["O", 0.8, 0.7854, 0.8012], ["O", 0.0954, 0.9035, 0.7948], ["O", 0.9043, 0.1944, 0.9059], ["O", 0.4784, 0.6156, 0.9001], ["Al", 0.9767, 0.1071, 0.8821], ["O", 0.7373, 0.2952, 0.7472], ["Ta", 0.3142, 0.4017, 0.7833], ["Ta", 0.4683, 0.6199, 0.675], ["O", 0.0198, 0.7801, 0.8646], ["O", 0.3872, 0.4514, 0.6975], ["O", 0.17, 0.6755, 0.9237], ["O", 0.9327, 0.1966, 0.7689]]}, "definitions": "The barrier for holes is the channel's valence edge less the insulator's, and that for electrons is the insulator's conduction edge less the channel's. By our own rule, the glass's valence edge passes over one filled level for every 20 anions, which in oxides usually puts it 0.2 to 0.7 eV under the highest, and with nitrogen can put it further. Its conduction edge passes over up to as many empty levels that are spread over fewer than ten atoms.", "run_times": ["r²SCAN and HSE06 on the channel's crystal (8 atoms): 8 s on 16 vCPUs (Intel Xeon).", "melt, quench and vibrations of the glass with PET-MAD, 6 runs (112 atoms): 2,034 to 2,178 s each on 4 vCPUs (AMD EPYC).", "r²SCAN relaxation of the glass in the DFT code, 6 runs (112 atoms): 104 to 454 s each on 16 vCPUs (AMD EPYC, Intel Xeon).", "levels of the glass in the DFT code, once with HSE06 and twice with dielectric-dependent PBE0, 6 runs (112 atoms): 170 to 621 s each on 16 vCPUs (AMD EPYC, Intel Xeon).", "melt and quench of the insulator on the channel with PET-MAD, 10 runs (292 atoms): 1,014 to 2,897 s each on 16 vCPUs (AMD EPYC, Intel Xeon).", "r²SCAN relaxation of the stack in the DFT code, 10 runs (388 atoms): 188 to 402 s each on 16 vCPUs (AMD EPYC, Intel Xeon)."]}